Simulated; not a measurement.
{"property": "core-level binding energies and their shifts (XPS)", "surface": "hydroxylated wurtzite ZnO(10-10), with 3.0 terminal OH, 3.0 bridging OH and 3.0 H₂O per nm²", "species": "Hf(NMe2)4 (tetrakis(dimethylamido)hafnium), after a reaction on the surface. It has become C8H25HfN4 (with H from the slab, bonded to the surface's O). Within the slab 1 O–H bond opened.", "structure_from": "r²SCAN+rVV10 in our DFT code relaxed it, after a search with a learned potential. That search was for the whole adsorbate and met this product on the way, so other products may lie lower, and the barrier to it wasn't calculated. In that functional it lies at -2.48 eV from the clean slab and the free adsorbate.", "series": ["Core levels of the products of the adsorption of compounds of Hf on hydroxylated wurtzite ZnO(10-10), with 3.0 terminal OH, 3.0 bridging OH and 3.0 H₂O per nm², changing the ligands", "Core levels of the products of the adsorption of the compounds M(NMe2)4 on hydroxylated wurtzite ZnO(10-10), with 3.0 terminal OH, 3.0 bridging OH and 3.0 H₂O per nm², changing the central atom M", "Core levels of the products of the adsorption of Hf(NMe2)4 on wurtzite ZnO(10-10), changing how the surface is ended"], "slab": "The slab was cut from the bulk crystal, with 4 bilayers, of which the lowest 2 are held. Water was partly split on it, at places that were sought with the learned potential PET-MAD and ranked in r²SCAN+rVV10. Its back has the same ending, which is held too. Here its cell has 56 H, 80 O, 64 Zn, Hf, 8 C and 4 N in all, on 1.34 nm², which makes 0.75 of the added species per nm².", "definition": "A binding energy is the energy that takes one electron out of that atom's core shell, with the other electrons relaxed and the nuclei held, as in the main line of an X-ray photoelectron spectrum (XPS). It counts from the clean face's vacuum level, with the substrate's own lines held where they are on the clean face, as spectra are aligned in practice. A measured spectrum counts from the sample's Fermi level, and so lies several eV lower, so it's the distances between the lines here, the substrate's included, that compare with one. A shift is this line less the other, so that a positive one is a higher binding energy. Its initial-state part is the change in the depth of the shell's Kohn–Sham level without a hole, and its final-state part is the rest, which is negative where the hole is better screened. Satellites, multiplets and vibrations are left out.", "method": "Plane-wave PAW DFT in VASP 6.6.1, in r²SCAN, HSE06 and PBEsol, all on that one structure, with a cutoff of 450 eV, real-space projectors, Gaussian smearing of 0.05 eV, the Γ point, and the Coulomb kernel cut off across the vacuum. The PAW files are H, O, Zn, Hf_sv_GW, C and N_GW. Each energy is the difference of two self-consistent total energies, with and without the hole (ΔSCF). The hole is spherical and has no spin, and the rest of the core is frozen. The runs have no spin. The electron leaves the slab. Our own classical correction turns the thin slab, with a hole in every cell, into a thick solid with one hole. It treats the hole as a charge in a layered dielectric (after Komsa and Pasquarello, Phys. Rev. Lett. 110, 095505, 2013), whose permittivity is the slab's own answer to a field in r²SCAN. With a hole the bands' fillings are held, with few or no empty bands, so VASP's warnings of too few bands and of their order are expected. The energy is minimised until a step gains under 3 meV, or for at most 16 steps (twice, if those still gain over 30), in PBEsol from the ground state's orbitals, and then in each other functional from the last one's. That aims at the state which grows out of the ground state, though where the hole pulls an empty level down, electrons can drift into it. Charges are Bader's, from critic2, and count the hole's own. They're only a rough guide to a shift, since a hole makes its atom's basin swell, and the border between two atoms of one element moves easily. So a species' gain of Bader electrons overstates what the hole draws from the slab, most of all where its atom is bonded to the surface. A bond here is a distance within about 0.4 Å of the sum of two covalent radii.", "scale": "The calculation gives only differences, so each functional is made to match one measured line of each element, which no shift depends on: Hf 4f7/2 at 14.2 eV from the Fermi level in hafnium (as given by the X-Ray Data Booklet), with HSE06 made to match r²SCAN on HfCl4 gas instead; N 1s at 405.52 eV in NH3 gas (as given by Jana and Herbert, 2023); C 1s at 290.84 eV in CH4 gas (as given by Wang and Chong, 2025); O 1s at 539.9 eV in H2O gas (as given by Ozaki et al., 2016); Zn 2p3/2 at 1021.8 eV from the Fermi level in zinc (as given by the X-Ray Data Booklet), with HSE06 made to match r²SCAN on ZnMe2 gas instead. ", "known_errors": "Our lab check was on OH, water and small molecules on oxides, half of them on TiO₂. r²SCAN missed 14 measured shifts between two lines of one element in one sample by 0.30 eV on average, or 11% of their mean size (HSE06 by 0.31 eV and PBEsol by 0.29 eV), and by 1.1 at most, and had the right sign in 14 of the 14 of 0.2 eV or more. It missed 4 distances between lines of unlike elements by 0.34 eV on average, or 0.16% (HSE06 by 0.26 eV and PBEsol by 0.53 eV), and by 0.5 at most. That met our own marks. It had no case like this one, with such a species on this sort of substrate, so these values' errors may be larger. A transition metal's own line in a compound is less sure: r²SCAN missed 6 measured shifts of Ti, Cr, Fe and Co between gases by 0.45 eV on average, or 18% (HSE06 by 0.30 eV). The scale of Hf and Zn is set in a metallic crystal, and carries over to other materials less well. On such scales r²SCAN's binding energies of gases were off from measurements by -0.1 to +0.1 eV for Sn, -1.2 to -0.3 eV for Ti, -1.1 to -0.3 eV for Cr, +0.3 to +0.4 eV for Fe and +0.2 to +0.9 eV for Co (at most 0.3%), and no other element was tested. A distance between such a line and another element's has that error too, and shifts between like compounds should be surer. On the molecules by which we chose the PAW files, r²SCAN's shifts differed on average from those of all-electron PySCF, whose whole core relaxes, by 0.04 eV for Hf (2%; 3 molecules; 0.25 eV in the final-state part alone), 0.04 eV for N (1%; 8 molecules; 0.02 eV in the final-state part alone), 0.05 eV for C (1%; 10 molecules; 0.03 eV in the final-state part alone), 0.03 eV for O (2%; 8 molecules; 0.05 eV in the final-state part alone) and 0.14 eV for Zn (6%; 3 molecules; 0.29 eV in the final-state part alone). In tests on a few insulators and semiconductors, a line moved by 0.03 eV on average and 0.16 at most with the holes twice as far apart, at the same coverage (21 holes, in PBEsol); by 0.03 eV on average and 0.10 at most with a thicker slab (9 holes, in PBEsol); by 0.01 eV on average and 0.08 at most with a finer k-mesh (15 holes, in PBEsol); by 0.03 eV on average and 0.13 at most with a cutoff of 600 eV and exact projectors (9 holes, in r²SCAN). Between our thin slabs of one compound, the distance of the substrate's own lines from each other varies by up to about 0.4 eV (0.7 in SrTiO₃). No shift of a surface species from a free molecule was checked against measurements, and such a one also has the error of the face's vacuum level. The lines are for this coverage, and include the field of the species in the other cells. In three PBEsol tests outside metals, a quarter of the coverage moved a line by 0.14 to 0.37 eV, or 14 to 27% of the species' change to the vacuum level. A line also depends on its structure: bonds 0.02 Å shorter moved one molecule's Hf 4f by 0.22 eV.", "substrate": {"about": "Its own lines are of a hole on one atom near the clean slab's middle, which is only 6 Å under its outermost atoms, moved by their initial-state shifts to the mean of that element's atoms there.", "binding_energy_eV": {"Zn 2p3/2": {"r²SCAN": 1025.69, "HSE06": 1025.85, "PBEsol": 1025.55}, "O 1s": {"r²SCAN": 534.95, "HSE06": 534.95, "PBEsol": 535.05}}, "electronic_permittivity_in_the_slab's_middle_in_r²SCAN": 4.3, "change_of_the_vacuum_level_from_the_clean_face's_in_r²SCAN_eV": -0.3}, "lines": [{"line": "Hf 4f7/2", "atom": "Hf1", "which_is": "Hf in C8H25HfN4, bonded to 4 N, and to O of the surface", "atoms_like_it_with_itself": 1, "bond_lengths_ang": {"N": [2.03, 2.04, 2.1, 2.41], "surface O": [2.03]}, "height_over_the_clean_face's_outermost_heavy_atom_ang": 2.0, "binding_energy_eV": {"r²SCAN": 20.12, "HSE06": 20.19, "PBEsol": 19.73}, "shifts": [{"from": "free Hf(NMe2)4's Hf bonded to 4 N", "eV": {"r²SCAN": -0.07, "HSE06": 0.0, "PBEsol": -0.19}, "initial-state_part_in_r²SCAN_eV": 0.71, "final-state_part_in_r²SCAN_eV": -0.78}], "in_r²SCAN": {"bader_charge_without_and_with_the_hole_e": [2.42, 2.44], "species'_gain_of_bader_electrons_with_the_hole": 0.21, "correction_for_the_hole's_images_already_included_eV": 3.2}}, {"line": "N 1s", "atom": "N2", "which_is": "N in C8H25HfN4, bonded to H, 2 C and Hf", "atoms_like_it_with_itself": 1, "bond_lengths_ang": {"H": [1.04], "C": [1.47, 1.47], "Hf": [2.41]}, "hydrogen_bonds": ["donated to O, 1.80 Å from the H"], "height_over_the_clean_face's_outermost_heavy_atom_ang": 2.0, "binding_energy_eV": {"r²SCAN": 404.11, "HSE06": 404.26, "PBEsol": 404.08}, "shifts": [{"from": "free Hf(NMe2)4's N bonded to 2 C and Hf", "eV": {"r²SCAN": 1.15, "HSE06": 1.26, "PBEsol": 0.95}, "initial-state_part_in_r²SCAN_eV": 1.5, "final-state_part_in_r²SCAN_eV": -0.35}], "in_r²SCAN": {"bader_charge_without_and_with_the_hole_e": [-1.24, -1.21], "species'_gain_of_bader_electrons_with_the_hole": 0.12, "correction_for_the_hole's_images_already_included_eV": 3.17}}, {"line": "C 1s", "atom": "C3", "which_is": "C in C8H25HfN4, bonded to 3 H and N", "atoms_like_it_with_itself": 8, "bond_lengths_ang": {"H": [1.09, 1.1, 1.1], "N": [1.44]}, "height_over_the_clean_face's_outermost_heavy_atom_ang": 4.1, "binding_energy_eV": {"r²SCAN": 290.34, "HSE06": 290.43, "PBEsol": 290.23}, "shifts": [{"from": "free Hf(NMe2)4's C bonded to 3 H and N (the mean of 8 such atoms, at 290.92 eV in r²SCAN, which lie from 290.85 to 290.98)", "eV": {"r²SCAN": -0.58, "HSE06": -0.51, "PBEsol": -0.66}, "initial-state_part_in_r²SCAN_eV": 0.19, "final-state_part_in_r²SCAN_eV": -0.77}], "in_r²SCAN": {"bader_charge_without_and_with_the_hole_e": [0.42, -0.73], "species'_gain_of_bader_electrons_with_the_hole": 0.11, "range_of_the_like_atoms'_initial-state_shifts_from_this_one_eV": [-0.21, 0.33], "correction_for_the_hole's_images_already_included_eV": 3.37}}, {"line": "N 1s", "atom": "N4", "which_is": "N in C8H25HfN4, bonded to 2 C and Hf", "atoms_like_it_with_itself": 3, "bond_lengths_ang": {"C": [1.44, 1.45], "Hf": [2.04]}, "height_over_the_clean_face's_outermost_heavy_atom_ang": 2.9, "binding_energy_eV": {"r²SCAN": 402.34, "HSE06": 402.46, "PBEsol": 402.42}, "shifts": [{"from": "free Hf(NMe2)4's N bonded to 2 C and Hf", "eV": {"r²SCAN": -0.62, "HSE06": -0.54, "PBEsol": -0.71}, "initial-state_part_in_r²SCAN_eV": 0.17, "final-state_part_in_r²SCAN_eV": -0.79}], "in_r²SCAN": {"bader_charge_without_and_with_the_hole_e": [-1.29, -1.2], "species'_gain_of_bader_electrons_with_the_hole": 0.12, "range_of_the_like_atoms'_initial-state_shifts_from_this_one_eV": [-0.06, 0.16], "correction_for_the_hole's_images_already_included_eV": 3.26}}, {"line": "O 1s", "atom": "O5", "which_is": "surface O bonded to H and Zn, and to Hf of the species", "atoms_like_it_with_itself": 1, "bond_lengths_ang": {"H": [1.02], "Zn": [1.99], "species Hf": [2.03]}, "hydrogen_bonds": ["donated to O, 1.59 Å from the H"], "height_over_the_clean_face's_outermost_heavy_atom_ang": 0.0, "binding_energy_eV": {"r²SCAN": 535.95, "HSE06": 535.99, "PBEsol": 535.89}, "shifts": [{"from": "the substrate's own line", "eV": {"r²SCAN": 1.0, "HSE06": 1.04, "PBEsol": 0.84}, "initial-state_part_in_r²SCAN_eV": 0.2, "final-state_part_in_r²SCAN_eV": 0.8}], "in_r²SCAN": {"bader_charge_without_and_with_the_hole_e": [-1.36, -0.83], "correction_for_the_hole's_images_already_included_eV": 2.99}}], "agreement_of_the_functionals": {"shifts_whose_sign_they_agree_on": 4, "shifts_whose_sign_they_disagree_on": 0, "other_shifts_within_0.1_eV_of_zero_in_one_or_more": 1, "their_mean_span": "0.20 eV, or 30% of the shifts' mean size"}, "clean_face's_top_atoms'_binding_energies_in_r²SCAN_eV": ["O bonded to H and Zn, 0.0 Å deep: 536.17", "O bonded to 2 H and Zn, 0.0 Å deep: 537.30", "O bonded to H and 3 Zn, 1.6 Å deep: 536.60", "O bonded to 3 Zn, 1.6 Å deep: 534.72", "O bonded to 4 Zn, 2.6 Å deep: 534.95"], "structure": {"about": "In Å, with z along the outward normal. The atoms with lines are numbered, and the rest of the species and the slab's nearest atoms follow.", "cell_ang": [[12.903, 0.0, 0.0], [0.0, 10.392, 0.0], [0.0, 0.0, 29.0]], "atoms": ["Hf1 0.00 0.00 0.00", "N2 -2.16 1.08 0.02", "C3 -0.45 -2.27 2.08", "N4 -0.95 -1.54 0.94", "O5 -0.23 0.01 -2.01", "H -2.76 0.55 -0.63", "C -2.13 -2.17 0.38", "H -1.16 -2.24 2.92", "H -0.27 -3.33 1.85", "H 0.49 -1.83 2.43", "H -1.92 -3.21 0.08", "H -2.49 -1.64 -0.50", "H -2.97 -2.21 1.10", "C -2.10 2.44 -0.51", "C -2.80 1.09 1.34", "H -3.11 2.88 -0.60", "H -1.51 3.07 0.15", "H -1.63 2.45 -1.50", "H -2.90 0.07 1.71", "H -3.78 1.56 1.31", "H -2.17 1.65 2.04", "C 0.83 2.03 2.34", "N 0.69 1.66 0.96", "C 1.30 2.61 0.05", "H 0.40 1.27 2.99", "H 0.32 2.98 2.56", "H 1.89 2.16 2.62", "H 1.15 2.31 -1.00", "H 0.87 3.62 0.15", "H 2.39 2.70 0.21", "C 2.97 -0.69 1.04", "N 1.86 -0.96 0.14", "C 1.95 -2.33 -0.34", "H 2.93 0.35 1.37", "H 2.95 -1.33 1.93", "H 3.94 -0.85 0.55", "H 1.14 -2.54 -1.06", "H 2.91 -2.52 -0.85", "H 1.86 -3.06 0.47", "H -0.27 -0.89 -2.49", "O -3.78 -0.04 -1.99", "H 2.73 -0.14 -1.30", "Zn -0.30 1.22 -3.60", "H 3.04 -1.50 -2.86", "H -4.70 0.01 -1.68", "H -3.49 3.64 -2.80", "H -0.41 4.36 -2.39", "H 2.68 -5.00 -1.23", "O -0.31 3.13 -3.55", "H -3.60 -1.51 -2.82", "O -0.30 -2.05 -3.58", "H -1.55 5.27 -1.80", "H -3.78 5.43 -1.23", "O -3.21 5.24 -1.98", "H 4.95 0.02 -1.85", "O 3.35 -0.04 -2.06", "O 2.94 -2.10 -3.67", "H 2.98 -6.75 -2.80", "O -3.53 3.09 -3.63", "O 3.23 -5.19 -1.99", "O 1.32 0.56 -4.55", "O -0.56 5.26 -1.98", "Zn -3.56 1.07 -3.55"]}, "run_times": ["the ground state of a slab in VASP, in PBEsol and then r²SCAN and then HSE06, with its answer to a field (213 atoms): 4,950 s on 16 vCPUs (AMD EPYC).", "a core hole of a slab in VASP, in PBEsol and then r²SCAN and then HSE06, 5 runs (213 atoms): 3,799 to 10,107 s each on 16 vCPUs (AMD EPYC, Intel Xeon)."]}